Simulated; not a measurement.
{"formula": "RbLi2YCl6", "space_group": "R-3", "property": "refractive index and optical absorption", "method": {"name": "r²SCAN+rVV10 by independent particles, moved to HSE06's gap, without excitons, local fields, phonons or spin–orbit coupling", "program": "dft", "known_error": "In our tests on 54 crystals with direct gaps over 1.2 eV, it missed the refractive index measured below the gap by 3% on average, while Abbe numbers were about a quarter too high, and absorption near the edge was often only half the measured."}, "notes": ["The onsets rest on HSE06's gap, which is too narrow in such halides, and leave out excitons, which lower a real edge and so take back part of that error. In our tests on five, that gap lay from 1.5 eV under the measured edge of absorption to 0.3 above it.", "Coordinates of k are in the reciprocal axes of the conventional cell.", "The remaining notes are on the crystal's structure and ground state.", "The gap of a halide in r²SCAN+rVV10 is typically 25 to 35% too narrow, by our tests."], "caution": "Some of these results are doubtful; see the notes after them.", "structure": {"cell": {"a": 6.509, "c": 23.303}, "sites": [["Rb", "3a", 0, 0, 0], ["Li", "6c", 0, 0, 0.1709], ["Y", "3b", 0, 0, 0.5], ["Cl", "18f", -0.0011, 0.3387, 0.5615]], "relaxed_in": "r²SCAN+rVV10", "starting_structure": "a calculated one from the Alexandria database"}, "values": {"refractive_index_at_long_wavelengths": 1.61, "electronic_permittivity": 2.59, "refractive_index_at_589_nm": 1.63, "refractive_index_at_589_nm_by_polarisation": {"across c": 1.63, "along c": 1.62}, "birefringence_at_long_wavelengths": 0.011, "birefringence_at_589_nm": 0.012, "abbe_number": 45, "onset_of_direct_absorption_at_1_per_μm_eV": 6.86, "onset_above_band_gap_eV": 0.17, "onset_of_direct_absorption_at_10_per_μm_eV": 6.93, "direct_absorption_at_589_nm_per_μm": 0, "efficiency_of_an_ideal_solar_cell_0.5_μm_thick_by_direct_absorption_percent": 0.0}, "ground_state": {"method": "r²SCAN+rVV10", "program": "dft", "energy_above_hull_meV_per_atom": 34, "magnetic_order": "none"}, "notes_on_the_results": {"notes": ["Every transition is moved up by 0.93 eV, which makes the least direct gap 6.85 eV, as in HSE06. The band gap in HSE06 is 6.69 eV, and without phonons nothing is absorbed between the two.", "The transition across r²SCAN+rVV10's least direct gap, at a point near k = (0.64, −0.35, 0.33), is weak: its Kane energy 2|p|²/m is 0.01 eV, as a mean over polarisations (0.02 across c and 0.00 along c). The first transition at that point whose mean Kane energy is 1 eV or more lies 0.50 eV higher. But absorption is strong just above that gap, so the transition across the least direct gap doesn't describe the edge.", "Up to 14 eV, the mean ε₂, smoothed by 0.1 eV, has peaks of 3.7 at 7.4 eV, 3.7 at 10.1 eV, 3.4 at 10.9 eV and 3.4 at 13.1 eV.", "Spin–orbit coupling, which is left out, narrows the band gap by 0.05 eV, and may move the onsets by as much."]}, "run_times": {"this_property": ["HSE06 single point with band energies (10 atoms, 25 k-points, bands at 5 k-points): 17 s on 16 vCPUs (Intel Xeon).", "r²SCAN+rVV10 single point with independent-particle optics (10 atoms, 81 k-points, 94 bands, k·p interpolation between the k-points): 34 s on 4 vCPUs (Intel Xeon).", "r²SCAN+rVV10 single point with independent-particle optics (10 atoms, 81 k-points, 1 k-point for the optics, 37 empty bands): 29 s on 4 vCPUs (Intel Xeon).", "Together these used 8.7 vCPU-minutes."]}}